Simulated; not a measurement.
{"formula": "Ra4Au3", "space_group": "C2/m", "property": "optical response and colour of a metal", "method": {"name": "r²SCAN", "program": "dft", "known_error": "In our tests on 21 metals, its reflectance near 633 nm missed the measured one by 4 percentage points in the median, but by 19 to 28 in copper, TiN and AuAl₂, and in an earlier test by 38 in VN."}, "notes": ["The spectrum is that of independent particles, without local fields or spin–orbit coupling. The free electrons' damping isn't calculated, but taken as 0.1 eV. The transitions between bands are smeared by 0.1 eV, and their lifetimes, which would smooth peaks and dips, are left out.", "A reflectance is a flat surface's at normal incidence, and the colour is that of its mirror reflection in daylight. They and ε are means over polarisations. The film is free-standing and has that mean ε, and the sunlight is AM1.5G. The sphere is far smaller than the wavelength, and a value for a range is a mean over photon energy.", "r²SCAN puts the filled d bands of Au too high, so any transitions from them begin too low, in a true metal by some tenths of an eV.", "The lowest plasmon is taken as the first energy at which ε₁ rises through zero with an ε₂ under 2, or under 5 if that zero is sharp. The strongest peak of energy loss can lie far higher.", "The remaining notes are on the crystal's structure and ground state.", "Nearly all the compounds of Ra from which the hull is built are copies of like elements' compounds, so a missing competing phase is likelier than usual."], "caution": "The crystal's structure or ground state is in some doubt; see the notes after the results.", "structure": {"cell": {"a": 17.734, "b": 4.893, "c": 8.399, "beta": 118.36}, "sites": [["Ra", "4i", 0.1303, 0, 0.8036], ["Ra", "4i", 0.3716, 0, 0.7127], ["Au", "2a", 0, 0, 0], ["Au", "4i", 0.255, 0, 0.2549]], "relaxed_in": "r²SCAN", "starting_structure": "a guess, made by putting other elements into another crystal's structure, with its cell estimated from like compounds, by learned potentials and a fit to DFT's volumes"}, "values": {"unscreened_plasma_energy_of_free_electrons_eV": 2.53, "least_unscreened_plasma_energy_over_polarisations_eV": 2.22, "polarisation_of_plasmon_and_onset": "in the direction in which the crystal conducts best", "lowest_plasmon_eV": 3.17, "interband_onset_eV": null, "width_of_clear_window_above_plasmon_eV": 0.0, "reflectance_percent": {"450 nm": 61, "550 nm": 62, "633 nm": 62, "650 nm": 62}, "permittivity_at_633_nm": {"ε1": -7.6, "ε2": 9.7}, "interband_ε2": {"0.5 eV": 34, "0.75 eV": 28, "1 eV": 22, "1.25 eV": 19, "1.5 eV": 21, "2 eV": 9.0, "3 eV": 1.4, "5 eV": 3.9}, "plasmonic_quality_−ε1/ε2_at_633_nm": 0.78, "colour_CIELAB": {"L*": 83, "a*": -2, "b*": 2, "C*": 3}, "sunlight_absorbed_by_an_opaque_piece_percent": 43, "daylight_through_a_10_nm_film_percent": 50, "width_of_hyperbolic_range_eV": 0.0, "absorption_of_a_small_sphere_in_water_um2_per_um3": {"400 to 700 nm": 57, "700 to 1350 nm": 7.2}, "mean_interband_ε2_from_800_to_2500_nm": 24}, "ground_state": {"method": "r²SCAN", "program": "dft", "energy_above_hull_meV_per_atom": 8, "magnetic_order": "none"}, "notes_on_the_results": {"notes": ["The free electrons' plasma energy is 2.53 eV (2.7 nearly perpendicular to the bc plane, 2.6 along b and 2.2 at 9° from c). The plasmon is given for light polarised in the direction in which the crystal conducts best. That polarisation's ε₁ first rises through zero at 0.56 eV, but with an ε₂ of 36 that is too damped to count as a plasmon. The lowest zero that is sharp, or has little loss, is the plasmon at 3.17 eV.", "Up to 8 eV, the mean ε₂ of the transitions between bands has a local peak of 4.6 at 4.6 eV. For light polarised in the direction in which the crystal conducts best, the ε₂ of the transitions between bands is already over 1 at 0.3 eV, the lowest energy that is looked at, so no onset is given. It is over 1 at the plasmon, so no clear window, in which it would stay under 1, opens there.", "At 633 nm, by axis, ε is −10 + 9.7i nearly perpendicular to the bc plane, −6.2 + 9.5i along b and −6.1 + 9.9i at 8° from c. Depending on the polarisation, the reflectance runs from 58 to 69%, a contrast of 11 points.", "Between 0.5 and 5 eV, a small sphere of it in water absorbs with its most prominent peak at 2.69 eV, where its cross-section for each volume is 133 μm² per μm³ and ε is −3.0 + 1.5i for the polarisation that absorbs most. The sphere's plasmon needs ε₁ near −3.5 and a small ε₂.", "From 0.56 eV to 1.43 eV, ε₁ is negative for one polarisation and positive for another, and that is the widest of several such stretches. But to count as hyperbolic it has to be larger in size than ε₂ in both, and no such range is 0.05 eV wide. Within that stretch it comes nearest at 1.24 eV, where ε is −3.9 + 22i perpendicular to the bc plane and 3.0 + 18i along b.", "The remaining notes are on the crystal's structure and ground state.", "The crystal's relaxation moved far from the starting structure."]}, "run_times": {"this_property": ["r²SCAN single point with independent-particle optics (7 atoms, 192 k-points, 103 empty bands, k·p interpolation between the k-points): 32 min on 16 vCPUs (Intel Xeon)."]}}